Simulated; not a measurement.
{"formula": "Sc4GeTe3", "space_group": "I4/mmm", "property": "relaxed structure and formation energy", "method": {"name": "r²SCAN", "program": "dft", "known_error": "On compounds other than oxides and halides in our tests, it missed measured formation enthalpies by 0.06 eV per atom and volumes by 1.6% on average. Its competing phases and elements may have used any of our builds. Put on one zero, their energies agreed within 0.13 meV per atom in nine of ten, but about one magnetic run in fifty ended in another state."}, "notes": ["A learned potential took the relaxation's first steps, and DFT finished it. No distortion of lower symmetry was looked for, except any that an order of spins or orbitals brings, so the crystal may be unstable against one.", "The values with spin–orbit coupling rest on a further run, with no atom moved. All the others leave it out.", "The hull is built from a list of measured and predicted phases of these elements, in the same method. Most of those were relaxed by a learned potential and then loosely by DFT, which in a few left the potential's cell as it was.", "In our tests the cohesive energies of 22 transition metals missed by 0.4 eV per atom on average, and a compound carries its elements' errors in proportion.", "The states at the Fermi level are averaged over about 0.1 eV.", "A label such as Sc1 counts that element's sites, in the structure's order.", "The formation energy is relative to hcp Sc (ferromagnetic in r²SCAN, unlike the real metal; the moments lower that metal by about 40 meV per Sc atom), diamond Ge and trigonal Te."], "values": {"formation_energy_eV_per_atom": -1.234, "energy_above_hull_meV_per_atom": 49, "cohesive_energy_eV_per_atom": 4.58, "band_gap_eV": 0.0, "states_at_fermi_level_per_eV_per_atom": 0.48, "unenhanced_sommerfeld_coefficient_mJ_per_K2_per_mol_of_atoms": 1.13, "density_g_per_cm3": 5.38, "volume_Å3_per_atom": 24.51, "magnetic_order": "none", "formation_energy_with_spin_orbit_eV_per_atom": -1.227, "band_gap_with_spin_orbit_eV": 0.0, "states_at_fermi_level_with_spin_orbit_per_eV_per_atom": 0.48, "dimensions_of_bonding": 3, "is_polar": false, "nearest_neighbours_Å": {"Sc–Ge": 2.64, "Sc–Te": 2.89}, "neighbours": {"Sc1": "2 Ge at 2.89 Å and 4 Te (2 at 2.89 and 2 at 2.94 Å)", "Sc2": "1 Ge at 2.64 Å and 5 Te (4 at 2.90 and 1 at 3.23 Å)", "Ge": "6 Sc (2 at 2.64 and 4 at 2.89 Å) [octahedron]", "Te1": "6 Sc (4 at 2.89 and 2 at 3.23 Å)", "Te2": "6 Sc (4 at 2.90 and 2 at 2.94 Å)"}, "shortest_distances_of_other_pairs_Å": {"Sc–Sc": 3.92}, "lowest_mixture_of_other_formulas": [{"formula": "Sc3GeTe2", "space_group": "Fddd", "share_of_atoms": 0.525, "formation_energy_eV_per_atom": -1.263, "structure_is_from": "Alexandria"}, {"formula": "Sc7Te8", "space_group": "P-1", "share_of_atoms": 0.375, "formation_energy_eV_per_atom": -1.411, "structure_is_from": "our own calculations"}, {"formula": "Sc5Ge3", "space_group": "P6_3/mcm", "share_of_atoms": 0.1, "formation_energy_eV_per_atom": -0.919, "structure_is_from": "the Materials Project"}], "energy_above_that_mixture_meV_per_atom": 49}, "structure": {"cell": {"a": 5.779, "c": 11.743}, "sites": [["Sc", "4c", 0, 0.5, 0], ["Sc", "4e", 0, 0, 0.2252], ["Ge", "2a", 0, 0, 0], ["Te", "2b", 0, 0, 0.5], ["Te", "4d", 0, 0.5, 0.25]], "relaxed_in": "r²SCAN", "before_relaxation": {"source": "a calculated one from the Alexandria database", "space_group": "I4/mmm", "cell": {"a": 5.794, "c": 11.704}, "sites": [["Sc", "4c", 0, 0.5, 0], ["Sc", "4e", 0, 0, 0.2282], ["Ge", "2a", 0, 0, 0], ["Te", "2b", 0, 0, 0.5], ["Te", "4d", 0, 0.5, 0.25]]}}, "notes_on_the_results": {"notes": ["Through its 4 Te, Sc1 shares edges with 4 Sc, and corners with 12 Sc (Sc–Te–Sc 84 to 180°). Through its 5 Te, Sc2 shares edges with 8 Sc, and corners with 9 Sc (Sc–Te–Sc 84 to 180°). That count leaves out Ge.", "Another structure of this formula, one from Alexandria in space group Cmmm, lies 34 meV per atom below the crystal. That structure has a formation energy of −1.268 eV per atom and 24.5 Å³ per atom, and is listed with 8 atoms in its primitive cell. On its own mesh of k-points, that structure's gap is zero in r²SCAN.", "No lower state came from starting with parallel or opposed spins."]}, "run_times": {"relaxation_and_ground_state": ["The learned potential PET-MAD, first guess at the structure, which DFT may not use (8 atoms): 9 s on 4 vCPUs (Intel Xeon).", "r²SCAN single point, 12 runs: from 8 s (8 atoms, 200 k-points, light settings) to 34 s (16 atoms, 100 k-points, spin-polarised, light settings) on 4 vCPUs (AMD EPYC), summing to 3.6 min.", "r²SCAN single point (16 atoms, 108 k-points, spin-polarised, light settings): 19 s on 16 vCPUs (AMD EPYC).", "r²SCAN relaxation (8 atoms, 200 k-points, 5 steps): 14 s on 4 vCPUs (AMD EPYC).", "r²SCAN single point with band energies (8 atoms, 245 k-points, bands at 105 k-points): 19 s on 4 vCPUs (AMD EPYC).", "r²SCAN single point with density of states (8 atoms, 5×5×5 k-mesh, 10×10×10 k-mesh for the density of states): 11 s on 4 vCPUs (AMD EPYC).", "r²SCAN+SOC single point with density of states (8 atoms, 5×5×5 k-mesh, 10×10×10 k-mesh for the density of states): 19 s on 16 vCPUs (AMD EPYC).", "Together these used 28 vCPU-minutes."]}}